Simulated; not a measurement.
{"formula": "Rb2VCl6", "space_group": "Immm", "property": "band gap", "method": {"name": "HSE06, without phonons or spin–orbit coupling", "program": "dft", "known_error": "In our tests on 44 magnetic insulators of 3d metals, HSE06 missed the measured gap, mostly an edge of absorption, by 0.7 eV on average, and was usually too wide."}, "notes": ["HSE06 can hold up moments and open a false gap in a compound that is really a metal, as many with one d electron or a mixed valence are.", "Coordinates of k are in the reciprocal axes of the conventional cell.", "The remaining notes are on the crystal's structure and ground state.", "r²SCAN+U+rVV10 can choose the wrong magnetic order, or give one to a crystal that really has none.", "A U can give moments to a compound with one d electron that really has none, as it does the metal SrVO₃, and VO₂, whose ions really pair.", "With a U, an order of the d orbitals can distort a crystal far more than it really does."], "caution": "The crystal's structure or ground state is in some doubt; see the notes after the results.", "structure": {"cell": {"a": 6.854, "b": 6.891, "c": 9.959}, "sites": [["Rb", "4i", 0, 0, 0.2503], ["V", "2b", 0, 0.5, 0.5], ["Cl", "4j", 0.5, 0, 0.2346], ["Cl", "8n", 0.2629, 0.238, 0]], "relaxed_in": "r²SCAN+U+rVV10 (U = 1 eV on V)", "starting_structure": "a guess, made by putting other elements into another crystal's structure, and relaxing or resizing it with learned potentials"}, "values": {"band_gap_eV": 2.32, "gap_type": "direct", "valence_top_at": "zone-boundary point k = (0, 0, 1)", "conduction_bottom_at": "zone-boundary point k = (0, 0, 1)", "least_direct_gap_eV": 2.32, "sizes_of_the_largest_moments_within_atomic_spheres_μB": {"V": 0.94}}, "ground_state": {"method": "r²SCAN+U+rVV10", "program": "dft", "energy_above_hull_meV_per_atom": 0, "band_gap_eV": 0.93, "magnetic_order": "ferromagnetic", "kind_of_order_is_decided_in_this_method": false}, "notes_on_the_results": {"notes": ["Both edges belong to the majority spin.", "The valence bands are as high at Γ, to within 0.01 eV.", "The remaining notes are on the crystal's structure and ground state.", "The crystal's structure is within 0.1 Å of space group I4/mmm.", "The crystal's relaxation began in space group I4/mmm with 9 atoms in the primitive cell, and didn't keep that symmetry.", "The magnetic order is undecided, since the lowest states are too close to rank with confidence.", "The gap depends on the order: in r²SCAN+U+rVV10 and on the same k-points, another state, with opposed spins and no net moment, has a gap that is 0.26 eV wider."]}, "run_times": {"this_property": ["HSE06 single point with band energies (9 atoms, 3×3×3 k-mesh, bands at 6 k-points, spin-polarised): 43 s on 16 vCPUs (Intel Xeon)."]}}